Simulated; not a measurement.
{"formula": "C8H8Br2CoN2S2", "space_group": "C2/c", "property": "band gap", "method": {"name": "HSE06, without phonons or spin–orbit coupling", "program": "dft", "known_error": "In our tests on 44 magnetic insulators of 3d metals, HSE06 missed the measured gap, mostly an edge of absorption, by 0.7 eV on average, and was usually too wide."}, "notes": ["Excitations within a partly filled d shell can absorb light far below this gap.", "Coordinates of k are in the reciprocal axes of the conventional cell.", "The remaining notes are on the crystal's structure and ground state.", "r²SCAN+rVV10 can choose the wrong magnetic order, or give one to a crystal that really has none."], "structure": {"cell": {"a": 10.464, "b": 15.94, "c": 7.299, "beta": 103.33}, "sites": [["N", "8f", 0.2496, 0.1562, 0.1246], ["H", "4e", 0, 0.3346, 0.25], ["H", "4e", 0, 0.645, 0.25], ["H", "8f", 0.1619, 0.1854, 0.0756], ["H", "8f", 0.1983, 0.4115, 0.4121], ["H", "8f", 0.1872, 0.3159, 0.7649], ["Co", "4e", 0, 0.8788, 0.25], ["C", "4e", 0, 0.4025, 0.25], ["C", "4e", 0, 0.577, 0.25], ["C", "8f", 0.1112, 0.4457, 0.3421], ["C", "8f", 0.1131, 0.4665, 0.8398], ["C", "8f", 0.2346, 0.4215, 0.9284], ["S", "8f", 0.1505, 0.0285, 0.9055], ["Br", "8f", 0.081, 0.2102, 0.5401]], "relaxed_in": "r²SCAN+rVV10", "starting_structure": "a measured one from the Crystallography Open Database"}, "values": {"band_gap_eV": 2.95, "gap_type": "indirect, but nearly direct", "valence_top_at": "zone-boundary point k = (0, 1, 0.5)", "conduction_bottom_at": "zone-boundary point k = (0, 0, 0.5)", "least_direct_gap_eV": 2.97, "least_direct_gap_at": "zone-boundary point k = (0, 0, 0.5)"}, "ground_state": {"method": "r²SCAN+rVV10", "program": "dft", "energy_above_hull_meV_per_atom": 226, "band_gap_eV": 1.5, "magnetic_order": "antiferromagnetic"}, "run_times": {"this_property": ["HSE06 single point with band energies (46 atoms, 12 k-points, bands at 4 k-points, spin-polarised): 2.6 min on 16 vCPUs (AMD EPYC)."]}}